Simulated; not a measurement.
{"formula": "La3CoAl3Si2", "space_group": "P-62m", "property": "magnetic moments under pressure", "method": {"name": "r²SCAN, from cells of slightly less and more volume with the shape and atoms relaxed, at 0 K", "program": "dft", "known_error": "In our tests of r²SCAN on three strongly magnetic metals, the net moment's fall with pressure was within 12% of the measured one in two of them, but three times too small in YFe₂, and in 29 crystals whose d ln m/d ln V was 1 or more, another meta-GGA found no magnetic order in half, and typically differed by a factor of two in the rest."}, "notes": ["The remaining notes are on the crystal's structure and ground state.", "r²SCAN puts the magnetic metals Cr, Fe and Co too low in energy beside many of their compounds, so one that has been made can seem unstable, most of all where that element is among its competing phases."], "caution": "The crystal's structure or ground state is in some doubt; see the notes after the results.", "values": {"log_moment_slope_with_log_volume": 3.93, "hydrostatic_bulk_modulus_GPa": 74.1}, "structure": {"cell": {"a": 7.185, "c": 4.378}, "sites": [["La", "3f", 0.4024, 0, 0], ["Co", "1a", 0, 0, 0], ["Al", "3g", 0.7769, 0, 0.5], ["Si", "2d", "1/3", "2/3", 0.5]], "relaxed_in": "r²SCAN", "starting_structure": "a calculated one from the Alexandria database"}, "ground_state": {"method": "r²SCAN", "program": "dft", "energy_above_hull_meV_per_atom": 97, "magnetic_order": "antiferromagnetic"}, "notes_on_the_results": {"notes": ["With 2% less and more volume (steps of 0.02 in ln V), and the shape and atoms relaxed, in the same magnetic order, the pressure changes by +1.54 and −1.43 GPa, which is a bulk modulus of 74.1 GPa. Each 1% of volume changes a by 0.41% and c by 0.18%.", "The integral of the spin density's size, which is 0.17 μB per atom, changes by −8.45% when squeezed and by +7.27% when stretched, so d ln m/d ln V is 3.93.", "The remaining notes are on the crystal's structure and ground state.", "Only some starts reach its moments, and DFT often gives such a metal moments that the real one lacks, so this one's may not be real."]}, "run_times": {"this_property": ["r²SCAN relaxation in a fixed cell, 5 runs (18 atoms, 294 k-points, spin-polarised): from 32 s (4 steps) to 90 s (2 steps) on 16 vCPUs, summing to 3.8 min."]}}